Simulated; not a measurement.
{"formula": "ScInS3", "space_group": "Cmc2_1", "property": "point defect", "of": {"defect": "interstitial H"}, "method": {"name": "DD-RSH-CAM supercell at one k-point, with the atoms held where r²SCAN+rVV10 left them after a search in PBEsol, and corrected for its size", "program": "VASP 6.6.1, with our DFT code for the band gap and the permittivities, and pydefect 0.10.1 for the correction", "known_error": "Hydrogen's levels were 0.13 eV from measured ones on average in eight semiconductors."}, "notes": ["Charges from +1 to −1 were calculated, in a supercell of 50 atoms whose images lie 10.0 Å apart. There, at one mean-value k-point, away from Γ, VASP relaxed eleven defect structures with PBEsol, and then, with r²SCAN+rVV10, the best at each charge that the defect held. A relaxation stops, often at its first step in the second functional, once it is predicted to gain under 4 meV more in the first or 8 meV in the second, and that gain is counted. One that runs out of steps may have up to 50 meV left. The size correction (after Kumagai and Oba) uses a static permittivity of 7.9 to 15.0 by axis.", "Only its likeliest places were calculated, so a lower one may have been missed. Only the nearest neighbours are listed, so longer bonds may be left out.", "The remaining notes are on the crystal's structure and ground state.", "The gap in r²SCAN+rVV10 is typically 20 to 30% too narrow, by our tests."], "caution": "Some of these results are doubtful; see the notes after them.", "structure": {"cell": {"a": 3.87, "b": 19.009, "c": 6.332}, "sites": [["Sc", "4a", 0, 0.1698, 0], ["In", "4a", 0, 0.3897, 0.0615], ["S", "4a", 0, 0.0602, 0.7466], ["S", "4a", 0, 0.2738, 0.2669], ["S", "4a", 0, 0.3924, 0.682]], "relaxed_in": "r²SCAN+rVV10", "starting_structure": "a calculated one from the Alexandria database"}, "values": {"host_band_gap_eV": 3.21, "stable_charges": null, "transition_levels": [{"charges": "+1/-1", "above_valence_band_eV": null, "below_conduction_band_eV": null}]}, "ground_state": {"method": "r²SCAN+rVV10", "program": "our DFT code", "energy_above_hull_meV_per_atom": 52, "magnetic_order": "none"}, "notes_on_the_results": {"notes": ["VASP then ran DD-RSH-CAM on two of the defect's structures and on the perfect cell, with the atoms held. Those are the states that were stable in r²SCAN or might become so, and the hybrid hasn't tested any other charge. The valence-band top is the perfect cell's highest level, moved by r²SCAN's step from its k-point to the true top, and the gap of 3.2 eV is DD-RSH-CAM's by our DFT code. DD-RSH-CAM's share of exact exchange falls from 100% at short range to 16% at long range, which is the inverse of the crystal's electronic permittivity, and is half way between at 0.4 Å.", "As the Fermi level rises through the gap, the defect's charge seems to go from +1 to −1. (+1/−1) isn't settled: at a charge of 0, the search for a trapped electron found only one that has at most a quarter of its orbital on any one atom, and whose depth this method can't give. Whatever that state's energy, the charges +1 and −1 cross 2.36 eV above the valence-band top and 0.85 eV below the conduction-band bottom, so the donor level is at least that deep. The charge of −1 may not be stable at all, since the state at a charge of 0 may lie lower.", "Counting from the valence-band top, the study from r²SCAN+rVV10's energies, in HSE06's gap of 2.7 eV, has (+1/−1) unsettled at 1.91 eV.", "At a charge of +1, it has 1 S at 1.33 Å. At a charge of −1, it has 1 Sc at 2.04 Å and 2 In at 2.12 to 2.18 Å.", "At a charge of +1 at least one starting structure didn't settle, or rearranged the whole cell, and is left out."]}, "run_times": {"this_property": ["Our DFT code, r²SCAN DFPT permittivity and Born charges with their ground state (10 atoms, 60 k-points, further k-points of its own for the field's response): 79 s on 4 vCPUs (Intel Xeon Platinum 8375C).", "Our DFT code, RPA@r²SCAN dielectric matrix at one q-point with its ground state (10 atoms, 6 k-points, 972 empty bands, 150 eV screening cutoff): 43 s on 16 vCPUs (AMD EPYC).", "Our DFT code, DD-RSH-CAM single point (10 atoms, 36 k-points): 42 s on 16 vCPUs (AMD EPYC).", "Our DFT code, DD-RSH-CAM's screened stand-in single point with band energies (10 atoms, 36 k-points, bands at 1 k-point): 52 s on 16 vCPUs (AMD EPYC).", "Our DFT code, r²SCAN single point, 2 runs (10 atoms): 6 s (36 k-points) and 12 s (200 k-points) on 4 vCPUs (AMD EPYC).", "Our DFT code, r²SCAN single point with band energies, 2 runs (10 atoms, 36 k-points): 6 s (bands at 14 k-points) and 23 s (bands at 62 k-points) on 4 vCPUs (AMD EPYC).", "Our DFT code, HSE06 single point with band energies (10 atoms, 36 k-points, bands at 1 k-point): 43 s on 16 vCPUs (AMD EPYC).", "Our DFT code, r²SCAN single point with band energies (10 atoms, 135 k-points, bands at 4 k-points): 14 s on 4 vCPUs (AMD EPYC).", "Our DFT code, r²SCAN DFPT Γ-point phonons, permittivity and Born charges with their ground state (10 atoms, 60 k-points, further k-points of its own for the field's response): 54 s on 16 vCPUs (AMD EPYC).", "pydefect, finite-size charge corrections, 20 runs: 2 to 4 s each on 4 vCPUs (AMD EPYC), summing to 52 s.", "Its runs, timed or not, include those on the perfect crystal, and the semilocal search for the defect's structures."]}}